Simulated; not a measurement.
{"formula": "NaIn3S5", "space_group": "Pbam", "property": "orbital make-up of the electronic states", "method": {"name": "r²SCAN, with Löwdin's projections of the states", "program": "our DFT code", "known_error": "In our tests on 61 crystals, our DFT code and VASP agreed within 0.05 eV on a centre and 1 point on a share nine times in ten, but another choice of orbitals often changes a share by 10 to 60% of itself, and typically moves a centre by 0.1 eV, or by 0.3 for an early metal's d and 0.7 for a metal's p."}, "notes": ["Our DFT code projects the states on free atoms' orbitals, made orthogonal by Löwdin's method, and our own script averages over energy, so counts and shares are approximate.", "A shell's centre is the mean energy of the middle 80% of its filled states, over all its element's atoms, and its marks are the means around their 10% and 90% points. Its count includes its share of the bonds, so a formally empty shell has one too.", "Energies are from the valence-band top, and states are counted down to −17 eV. A shell may have gaps between its marks, so its centre is a mean and needn't be a level. Weight in a distant band can pull a mark far out, and the centre too.", "The shares of the highest filled and the lowest empty state are means over any states that are degenerate with them. Those within 0.3 eV can differ, since a flatter band nearby can outweigh that state.", "The rest of the states lies in shells that aren't named, such as most elements' outer s, or in no orbital, as between the atoms. Most metals' empty p shells aren't projected on, so their neighbours' counts and shares take in part of that weight.", "These states are calculated without spin–orbit coupling, which would split In 5p.", "The remaining notes are on the crystal's structure and ground state.", "The gap in r²SCAN is typically 20 to 30% too narrow, by our tests."], "caution": "The crystal's structure or ground state is in some doubt; see the notes after the results.", "values": {"filled_shells": {"In 5s": {"electrons_per_atom": 0.9, "centre_eV": -5.53, "lower_mark_eV": -12.1, "upper_mark_eV": -3.3}, "In 5p": {"electrons_per_atom": 1.5, "centre_eV": null, "lower_mark_eV": null, "upper_mark_eV": -1.4}, "S 3p": {"electrons_per_atom": 4.7, "centre_eV": -1.86, "lower_mark_eV": -4.6, "upper_mark_eV": -0.3}}, "shares_within_0.3_eV_of_the_valence_band_top_percent": {"S 3p": 97, "In 5p": 1, "the rest": 2}, "shares_within_0.3_eV_of_the_conduction_band_bottom_percent": {"In 5s": 44, "S 3p": 27, "In 5p": 8, "the rest": 20}, "shares_of_the_highest_filled_state_percent": {"S 3p": 97, "In 5p": 1, "the rest": 2}, "shares_of_the_lowest_empty_state_percent": {"In 5s": 46, "S 3p": 20, "In 5p": 6, "the rest": 27}}, "structure": {"cell": {"a": 12.534, "b": 16.222, "c": 3.813}, "sites": [["Na", "4g", 0.2468, 0.1283, 0], ["In", "2a", 0, 0, 0], ["In", "2d", 0, 0.5, 0.5], ["In", "4g", 0.0361, 0.3012, 0], ["In", "4h", 0.2106, 0.8788, 0.5], ["S", "4g", 0.0776, 0.8425, 0], ["S", "4g", 0.1364, 0.444, 0], ["S", "4h", 0.0854, 0.6407, 0.5], ["S", "4h", 0.1386, 0.0257, 0.5], ["S", "4h", 0.1672, 0.2541, 0.5]], "relaxed_in": "r²SCAN", "starting_structure": "a calculated one from the Materials Project"}, "ground_state": {"method": "r²SCAN", "program": "our DFT code", "energy_above_hull_meV_per_atom": 3, "magnetic_order": "none"}, "notes_on_the_results": {"notes": ["Part of In 5p lies far down, among the s bands, which pull its lower mark down to −12.4 eV, and can pull its centre too, which comes out at −5.62 eV, so neither is given as a value.", "The remaining notes are on the crystal's structure and ground state.", "Learned potentials relaxed some other structures of this formula and put them higher, and DFT didn't calculate them, so one may still be lower."]}, "run_times": {"this_property": ["Our DFT code, r²SCAN single point with density of states (36 atoms, 63 k-points, 300-point k-mesh for the density of states): 1.8 min on 16 vCPUs (AMD EPYC)."]}}